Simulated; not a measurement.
{"formula": "Rb4CdCl6", "space_group": "R-3c", "property": "vacancy", "of": {"defect": "Cd vacancy", "ends_as": "Cl on Cd's site beside a vacancy of Cl", "charge": 0}, "method": {"name": "r²SCAN+rVV10 supercell, relaxed in a fixed cell", "program": "dft", "known_error": "In 25 pure metals the vacancy's energy was 0.3 eV from the measured one on average and up to 1.1 eV off, and five vacancies other than O's in compounds with a gap were 0.2 to 1.1 eV too low; no alloy or metallic compound was checked, and of magnetic compounds only two oxides, whose O vacancies were 0.3 and 0.9 eV too high."}, "notes": ["It is in a supercell of 66 atoms that repeats every 12.3 Å.", "In the compound the chemical potential of Cd is at most its element's, and wherever it is lower, the vacancy costs less by as much.", "Only the neutral defect was calculated, though in a crystal with a gap a charged one may cost less.", "The remaining notes are on the crystal's structure and ground state.", "The gap of a halide in r²SCAN+rVV10 is typically 25 to 35% too narrow, by our tests."], "caution": "Some of these results are doubtful; see the notes after them.", "structure": {"cell": {"a": 12.319, "c": 15.5}, "sites": [["Rb", "6a", 0, 0, 0.25], ["Rb", "18e", 0.374, 0, 0.25], ["Cd", "6b", 0, 0, 0], ["Cl", "36f", 0.0281, 0.1884, 0.401]], "relaxed_in": "r²SCAN+rVV10", "starting_structure": "a measured one from the Crystallography Open Database"}, "values": {"formation_energy_with_its_atom_put_in_its_element_eV": 5.63, "element_as": "hcp Cd (space group P6_3/mmc)", "change_of_net_moment_muB": 0.0}, "ground_state": {"method": "r²SCAN+rVV10", "program": "dft", "energy_above_hull_meV_per_atom": 0, "magnetic_order": "none"}, "notes_on_the_results": {"notes": ["With no atom moved, it would take 6.94 eV in a run without spin, and perhaps far less with spin.", "Relaxing moves the nearest atoms: 6 Cl by between 2.10 Å inwards and 0.66 Å outwards. One Cl atom moves into the empty site and leaves its own, so the defect is an antisite beside a vacancy of Cl. The distances that shorten by 0.4 Å or more, to under 3.6 Å, are 1 Cl–Cl from 3.76 to 2.26 Å, 1 Cl–Cl from 3.76 to 2.37 Å, 2 Cl–Cl from 3.76 to 3.33 Å and 1 Cl–Cl from 5.31 to 3.50 Å.", "The crystal's gap in r²SCAN+rVV10 is 4.66 eV, and the vacancy leaves 6.0 electrons in it, about 0.4 eV above the valence band, and 2.0 empty states in it, about 2.7 eV above the valence band. Further filled levels lie up to about 0.3 eV above the valence band.", "A learned potential (PET-OMat) gave DFT its first guess, and found no other low minimum by pushing the atoms around this vacancy. Two further starting structures for DFT had a new bond between two of the vacancy's anions. One of those gave the lowest form. Also relaxed: the same site from its first guess, 0.88 eV higher (its largest move is Cl's 0.23 Å)."]}, "run_times": {"this_property": ["The learned potential PET-OMat, relaxations of a supercell with a vacancy (65 atoms, 1 defect position): 46 s on 16 vCPUs (AMD EPYC).", "r²SCAN+rVV10 relaxation in a fixed cell, 5 runs (9 k-points): from 26 s (65 atoms, 6 steps) to 2.4 min (65 atoms, 14 steps) on 16 vCPUs (AMD EPYC), summing to 7.1 min.", "r²SCAN+rVV10 single point, 11 runs (65 atoms, 9 k-points): from 16 s to 77 s (spin-polarised) on 16 vCPUs (AMD EPYC), summing to 8.1 min.", "r²SCAN+rVV10 single point (22 atoms, 27 k-points): 13 s on 4 vCPUs (AMD EPYC).", "Together these used 4.3 vCPU-hours.", "Its runs, timed or not, include those on the perfect crystal, but not any shared ones behind its element's energy."]}}